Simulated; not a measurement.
{"formula": "Ca2Mo3O8", "space_group": "P6_3mc", "property": "magnetic ground state among collinear orders", "method": {"name": "r²SCAN+U (U = 2.7 eV on Mo)", "program": "dft", "known_error": "On oxides and halides with a U in our tests, it told rightly whether a magnet has a net moment or is an antiferromagnet in 158 of 184, missed measured ordered moments by 0.3 μB on average, and gave an order to 10 of 11 that really have none. Its competing phases and elements may have used one too. Put on one zero, their energies agreed within 0.13 meV per atom in nine of ten, but about one magnetic run in fifty ended in another state."}, "notes": ["The moments are spins alone, and a site's is that within a sphere whose radius is about 0.4 of its atom's shortest bond. That holds only a third to three quarters of a 4d or 5d ion's spin.", "A label such as O1 counts that element's sites, in the structure's order.", "The gap in r²SCAN+U may be too narrow, but a U on Mo or W can also open a gap in a crystal that is really a metal."], "caution": "Some of these results are doubtful; see the notes after them.", "values": {"magnetic_order": "antiferromagnetic", "kind_of_order_is_decided_in_this_method": true, "net_moment_μB_per_formula_unit": 0.0, "site_moments_μB": {"Mo": [1.12, -1.12], "O1": [0.12, -0.12], "O2": [0.03, -0.03]}, "list_of_orders": [{"order": "the ground state's order (spins opposed in none of the Mo–Mo pairs at 3.13 Å, 2/3 at 3.25 Å and all at 5.38 Å)", "energy_meV_per_magnetic_atom": -1.9}, {"order": "spins opposed in none of the Mo–Mo pairs at 3.13 Å, 2/3 at 3.25 Å and none at 5.38 Å", "energy_meV_per_magnetic_atom": -1.8}, {"order": "parallel spins", "energy_meV_per_magnetic_atom": 0}, {"order": "spins opposed in none of the Mo–Mo pairs at 3.13 Å, none at 3.25 Å and half at 5.38 Å", "energy_meV_per_magnetic_atom": 0.0}]}, "structure": {"cell": {"a": 6.361, "c": 10.209}, "sites": [["Ca", "2b", "1/3", "2/3", 0], ["Ca", "2b", "1/3", "2/3", 0.3851], ["Mo", "6c", 0.1645, 0.8355, 0.6684], ["O", "2a", 0, 0, 0.0657], ["O", "2b", "1/3", "2/3", 0.7774], ["O", "6c", 0.1623, 0.8377, 0.2522], ["O", "6c", 0.4732, 0.5268, 0.5577]], "relaxed_in": "r²SCAN+U (U = 2.7 eV on Mo)", "starting_structure": "a calculated one from the Alexandria database"}, "ground_state": {"method": "r²SCAN+U", "program": "dft", "energy_above_hull_meV_per_atom": 84}, "notes_on_the_results": {"notes": ["By their coarse meshes of k-points, the list's energies can be several meV off.", "Another structure of this formula, one from the Materials Project in space group P-1, lies 36 meV per atom below the crystal.", "Spins are parallel out to 3.14 Å, and opposed in 2/3 of the Mo–Mo pairs at 3.22 Å.", "This is the lowest state found from 14 collinear starts. The list's distances and energies, per Mo, are from rougher runs with fewer k-points, on the structure relaxed from parallel spins. With the two compared states relaxed and with the full k-points, this state lies 6.2 meV per Mo below parallel spins. The list leaves out further states, from +0.1 up.", "In its magnetic order, a distortion strains the crystal by up to 0.5% and shifts atoms by up to 0.03 Å, which is averaged out in the structure that is given.", "The electrons with a U may settle in several states, and this is the lowest that a search found in this cell.", "A U works against bonds between atoms of Mo or W, and favours moments in their place: in our tests with r²SCAN, it removed the pairs of MoO₂'s measured structure, and took the real La₂Mo₂O₇ from 9 to 67 meV per atom above the hull. Here such atoms have moments and lie near enough to bond, so those moments, the structure and any gap may be false, and the crystal may seem more stable than it is."]}}